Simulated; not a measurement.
{"formula": "Ca8Zn2P", "space_group": "C2/m", "property": "electric field gradients and quadrupole couplings", "method": {"name": "r²SCAN", "program": "dft", "known_error": "In our tests on 74 crystals, none a known magnet or with a U, 83 quadrupole couplings lay typically 10% from the measured ones, but small ones can be far off, and in four salts with nearly degenerate d orbitals Fe's Mössbauer splittings were mostly 1.6 to 3 times too large."}, "notes": ["The gradients are for atoms at rest. Vzz is the tensor's principal value of largest size. A coupling is the size of eQVzz/h, for the isotope's tabulated quadrupole moment Q (Stone, IAEA, INDC(NDS)-0833, 2021). A site's number counts its element's sites in the structure's order.", "The gradients are those of the magnetic state, whose order, uneven filling of the orbitals or slight distortion can give a site a gradient or an asymmetry that the structure's symmetry forbids. Where it makes a site's atoms differ, the largest is given. An NQR line leaves out the hyperfine field of that order, which would split it.", "The remaining notes are on the crystal's structure and ground state.", "r²SCAN can give a metal moments that are too large, or that the real one lacks, and can choose the wrong order."], "caution": "Some of these results are doubtful; see the notes after them.", "structure": {"cell": {"a": 23.014, "b": 4.184, "c": 7.87, "beta": 89.77}, "sites": [["Ca", "4i", 0.1104, 0, 0.4763], ["Ca", "4i", 0.124, 0, 0.9822], ["Ca", "4i", 0.2631, 0, 0.7081], ["Ca", "4i", 0.4906, 0, 0.2389], ["Zn", "4i", 0.3382, 0, 0.2966], ["P", "2a", 0, 0, 0]], "relaxed_in": "r²SCAN", "starting_structure": "a calculated one from the Alexandria database"}, "values": {"sites": {"Ca1": {"Vzz_1e21_V_per_m2": -1.23, "asymmetry": 0.69, "isotope": "43Ca", "quadrupole_coupling_size_MHz": 1.21, "highest_NQR_line_MHz": 0.247}, "Ca2": {"Vzz_1e21_V_per_m2": -1.93, "asymmetry": 0.3, "isotope": "43Ca", "quadrupole_coupling_size_MHz": 1.9, "highest_NQR_line_MHz": 0.404}, "Ca3": {"Vzz_1e21_V_per_m2": -1.25, "asymmetry": 0.98, "isotope": "43Ca", "quadrupole_coupling_size_MHz": 1.23, "highest_NQR_line_MHz": 0.237}, "Ca4": {"Vzz_1e21_V_per_m2": 2.96, "asymmetry": 0.39, "isotope": "43Ca", "quadrupole_coupling_size_MHz": 2.92, "highest_NQR_line_MHz": 0.617}, "Zn": {"Vzz_1e21_V_per_m2": -5.07, "asymmetry": 0.48, "Vzz_axis": "at 89° to its shortest bond (to Ca)", "isotope": "67Zn", "quadrupole_coupling_size_MHz": 15.0, "highest_NQR_line_MHz": 4.31}, "P": {"Vzz_1e21_V_per_m2": 3.06, "asymmetry": 0.56}}}, "ground_state": {"method": "r²SCAN", "program": "dft", "energy_above_hull_meV_per_atom": 63, "magnetic_order": "ferromagnetic", "kind_of_order_is_decided_in_this_method": false}, "notes_on_the_results": {"notes": ["At Zn, a coarser mesh of k-points changes the gradient by 12%.", "At Ca1, Ca2, Ca3, Ca4 and P, a coarser mesh of k-points may change the gradient by up to a quarter, or by 0.04 × 10²¹ V/m² where it is small.", "Where the asymmetry is near 1, Vzz's sign and axis say little.", "The remaining notes are on the crystal's structure and ground state.", "The magnetic order is undecided, since no order with opposed spins was tried."]}, "run_times": {"this_property": ["r²SCAN single point with electric field gradients, 2 runs (11 atoms, spin-polarised): 6.3 min (480 k-points) and 10 min (288 k-points) on 16 vCPUs (AMD EPYC)."]}}